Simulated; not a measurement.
{"formula": "LiTi2(PO4)3", "space_group": "R-3c", "property": "Seebeck coefficient against doping and temperature", "of": {"carriers": "electrons"}, "method": {"name": "Boltzmann equation at a constant relaxation time, on r²SCAN's bands with spin–orbit coupling", "program": "The DFT code and BoltzTraP2 26.3.1", "known_error": "In our only tests with gaps over 1 eV in r²SCAN, on three oxides and TiCoSb, whose gaps reach 2.2 eV, it fell short of all 14 measured coefficients, typically by a third."}, "notes": ["BoltzTraP2 interpolated the bands from 39 k-points that symmetry leaves distinct, and misses further points near the edges by about 1 meV.", "Each mass is that of one parabolic band with as many electrons and the same conductivity or Seebeck coefficient.", "The values without an axis are for grains of all orientations side by side.", "While one sign of carrier conducts, the coefficient depends on how the relaxation time changes with energy, and not on its length. The second set of values has scattering in proportion to the density of states, which in doped crystals missed measurements by more, nearly always falling short, and sometimes had the wrong sign.", "Doping only moves the Fermi level in the static crystal's bands, which is crude at 10²¹ per cm³. Phonon drag and polarons are left out, and whether the crystal can be so doped or so heated isn't calculated.", "The remaining notes are on the crystal's structure and ground state.", "The gap in r²SCAN is typically 20 to 30% too narrow, by our tests."], "caution": "Some of these results are doubtful; see the notes after them.", "values": {"net_doping_per_cm3": [1e+18, 1e+19, 1e+20, 1e+21], "seebeck_coefficient_microvolt_per_K": {"300 K": [-761, -562, -363, -160], "600 K": [-820, -621, -423, -226], "900 K": [-862, -664, -466, -269]}, "seebeck_coefficient_with_scattering_by_density_of_states_microvolt_per_K": {"300 K": [-749, -550, -352, -150], "600 K": [-813, -615, -417, -221], "900 K": [-858, -659, -461, -265]}, "seebeck_coefficient_by_axis_microvolt_per_K": {"a": {"300 K": [-758, -559, -361, -160], "600 K": [-827, -629, -431, -235], "900 K": [-868, -670, -472, -275]}, "c": {"300 K": [-764, -566, -367, -159], "600 K": [-810, -611, -413, -214], "900 K": [-853, -655, -456, -260]}}, "conductivity_over_relaxation_time_1e18_per_ohm_m_s": {"300 K": [0.0018, 0.018, 0.18, 1.6], "600 K": [0.0012, 0.012, 0.12, 1.1], "900 K": [0.00094, 0.0094, 0.093, 0.89]}, "conductivity_over_relaxation_time_by_axis_1e18_per_ohm_m_s": {"a": {"300 K": [0.0015, 0.015, 0.15, 1.3], "600 K": [0.001, 0.01, 0.1, 0.95], "900 K": [0.00084, 0.0084, 0.084, 0.81]}, "c": {"300 K": [0.0023, 0.023, 0.23, 2.2], "600 K": [0.0015, 0.015, 0.15, 1.4], "900 K": [0.0011, 0.011, 0.11, 1.1]}}, "fermi_level_above_the_conduction_band_bottom_eV": {"300 K": [-0.19, -0.13, -0.07, 0.0], "600 K": [-0.42, -0.3, -0.18, -0.05], "900 K": [-0.66, -0.48, -0.3, -0.11]}, "conductivity_mass_in_electron_masses": {"300 K": [16, 16, 16, 18], "600 K": [24, 24, 24, 26], "900 K": [30, 30, 30, 32]}, "seebeck_mass_in_electron_masses": {"300 K": [7.9, 7.9, 7.8, 6.7], "600 K": [6.3, 6.3, 6.2, 6.0], "900 K": [5.8, 5.8, 5.8, 5.7]}, "highest_power_factor_over_relaxation_time_1e10_W_per_m_K2_s": {"300 K": 4.3, "600 K": 5.6, "900 K": 6.5}, "doping_at_that_power_factor_per_cm3": {"300 K": 7e+20, "600 K": 1e+21, "900 K": 1e+21}, "seebeck_coefficient_at_that_power_factor_microvolt_per_K": {"300 K": -194, "600 K": -226, "900 K": -269}, "gap_of_these_bands_eV": 2.99}, "structure": {"cell": {"a": 8.546, "c": 20.785}, "sites": [["Li", "6b", 0, 0, 0], ["Ti", "12c", 0, 0, 0.1409], ["P", "18e", 0.2909, 0, 0.25], ["O", "36f", 0.0009, 0.1878, 0.1899], ["O", "36f", 0.0233, 0.1879, 0.9203]], "relaxed_in": "r²SCAN", "starting_structure": "a measured one from the Crystallography Open Database"}, "ground_state": {"method": "r²SCAN", "program": "dft", "energy_above_hull_meV_per_atom": 0, "magnetic_order": "none"}, "notes_on_the_results": {"notes": ["The electrons are so heavy that they may hop rather than move in bands, which the calculation assumes.", "The bands have a gap of 2.99 eV, against a gap of 3.00 eV without spin–orbit coupling.", "Within 0.3 eV of their bottom, the conduction bands have minima at Γ (one valley), at the zone-boundary point k = (0.5, 0, 0.5) (one valley, 0.07 eV higher), at Γ (one valley, shared by 2 bands, 0.15 eV higher), at Γ (one valley, 0.23 eV higher) and further off at other points. Here k is in the reciprocal axes of the conventional cell. Valleys with a barrier of under 15 meV between them count as one.", "The highest power factor is sought among the dopings of 10¹⁷ to 10²¹ per cm³ that give the coefficient the carriers' own sign, and leave the Fermi level within 0.5 eV of the gap. At 600 and 900 K it is still rising at one of those limits."]}, "run_times": {"this_property": ["r²SCAN+SOC single point with band energies, 2 runs (36 atoms, 3×3×3 k-mesh): 35 s (bands at 16 k-points) and 43 s (bands at 51 k-points) on 16 vCPUs (Intel Xeon).", "BoltzTraP2, band interpolation and Boltzmann transport (36 atoms, 24 bands, 39 irreducible k-points): 10 s on 4 vCPUs (Intel Xeon).", "BoltzTraP2, band interpolation and search for valleys (36 atoms, 24 bands, 39 irreducible k-points): 4 s on 4 vCPUs (Intel Xeon).", "Together these used 22 vCPU-minutes."]}}